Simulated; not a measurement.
{"formula": "KOsH2Cl8", "space_group": "P-1", "property": "Bader charges", "method": {"name": "r²SCAN+rVV10, with Bader's analysis of the density", "program": "our DFT code", "known_error": "In our tests on over 100 crystals, our DFT code's and VASP's mean charges of an element differed by 0.01 e in the median, and by about 0.3 e at most, in perchlorates, where our DFT code's match a calculation with all the electrons."}, "notes": ["Sites are numbered by element in the order of the structure's list, and are given only where an element's atoms differ by 0.05 e or more.", "A Bader charge is not an oxidation state: in a salt it's usually smaller, and in an alloy it also counts how the atoms share the space.", "Our own script averages the atoms' charges, and gives any maximum of the density on a bond between two like atoms of a non-metal or metalloid to those atoms.", "The values leave out spin–orbit coupling.", "The remaining notes are on the crystal's structure and ground state.", "Without a U, the gap in r²SCAN+rVV10 of a compound with moments on an open d shell can be several times too narrow.", "With spin–orbit coupling a gap in r²SCAN+rVV10 is usually too narrow, so it needn't be nearer the real one than the gap without.", "The magnetic orders were compared without spin–orbit coupling, which is strong on Os, and can change which is lowest.", "r²SCAN+rVV10 can choose the wrong magnetic order, or give one to a crystal that really has none."], "caution": "The crystal's structure or ground state is in some doubt; see the notes after the results.", "values": {"mean_charges_e": {"K": 0.89, "Os": 1.73, "H": 0.37, "Cl": -0.42}, "charges_of_unlike_sites_e": {"Cl1": -0.39, "Cl2": -0.4, "Cl3": -0.44, "Cl4": -0.44}, "mean_basin_volumes_Å3": {"K": 21.9, "Os": 12.8, "H": 3.5, "Cl": 29.0}}, "structure": {"cell": {"a": 6.13, "b": 7.307, "c": 6.286, "alpha": 86.89, "beta": 97.17, "gamma": 101.49}, "sites": [["K", "1a", 0, 0, 0], ["Os", "1e", 0.5, 0.5, 0], ["H", "2i", 0.3692, 0.8068, 0.6025], ["Cl", "2i", 0.2026, 0.8955, 0.5595], ["Cl", "2i", 0.1542, 0.4308, 0.8033], ["Cl", "2i", 0.4181, 0.7707, 0.1121], ["Cl", "2i", 0.3528, 0.3361, 0.2939]], "relaxed_in": "r²SCAN+rVV10", "starting_structure": "a calculated one from the Alexandria database"}, "ground_state": {"method": "r²SCAN+rVV10", "program": "our DFT code", "energy_above_hull_meV_per_atom": 12, "magnetic_order": "antiferromagnetic"}, "notes_on_the_results": {"notes": ["The remaining notes are on the crystal's structure and ground state.", "The crystal's relaxation moved far from the starting structure.", "The crystal's strongest bonds, judged by their lengths, formed layers before its relaxation, and now form a three-dimensional network."]}, "run_times": {"this_property": ["Our DFT code, r²SCAN+rVV10 single point with Bader charges (24 atoms, 80 k-points, spin-polarised): 61 s on 16 vCPUs (Intel Xeon)."]}}